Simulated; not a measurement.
{"formula": "BiAsSe3", "space_group": "P2_1/m", "property": "lattice thermal conductivity", "of": {"temperature_K": 300}, "method": {"name": "harmonic phonons by finite displacements in r²SCAN+rVV10", "program": "Our DFT code for the forces and phonopy 4.13 for the interpolation, with our own scripts for the force constants and sums", "known_error": "In our tests of r²SCAN, 11 of 136 crystals with a measured structure had an imaginary mode, and in 7 crystals whose lowest mode was at 20i to 73i cm⁻¹, VASP's lay within 9 cm⁻¹ of it."}, "notes": ["Wavevectors q are in the reciprocal axes of the conventional cell.", "The vibrations are calculated without spin–orbit coupling, which can shift them with such heavy atoms.", "The remaining notes are on the crystal's structure and ground state.", "The ground state's two gaps alone don't show whether spin–orbit coupling has inverted the bands.", "Without spin–orbit coupling, the gap in r²SCAN+rVV10 of a compound of Pb, Bi or Po can be far wider than the real one, as it is in PbTe and Bi₂Te₃.", "With spin–orbit coupling a gap in r²SCAN+rVV10 is usually too narrow, unless the bands are inverted, so it needn't be nearer the real one than the gap without."], "caution": "Some of these results are doubtful; see the notes after them.", "values": {"conductivity_W_per_m_K": null}, "structure": {"cell": {"a": 6.305, "b": 3.93, "c": 10.842, "beta": 96.2}, "sites": [["Bi", "2e", 0.1861, 0.25, 0.1335], ["As", "2e", 0.2596, 0.25, 0.4812], ["Se", "2e", 0.577, 0.25, 0.3692], ["Se", "2e", 0.7568, 0.25, 0.055], ["Se", "2e", 0.9303, 0.25, 0.6738]], "relaxed_in": "r²SCAN+rVV10", "starting_structure": "a calculated one from the Alexandria database"}, "ground_state": {"method": "r²SCAN+rVV10", "program": "our DFT code", "energy_above_hull_meV_per_atom": 66, "magnetic_order": "none"}, "notes_on_the_results": {"notes": ["No conductivity was calculated, since the Boltzmann equation needs every phonon to be real.", "There are imaginary modes at 8 of the 8 wavevectors that were calculated. The lowest calculated mode is 88i cm⁻¹ at q = (1/2, 0, 1/2). It has 57% of its kinetic energy on As and 42% on Se, and moves the atoms mostly along b. As moves furthest. So the crystal would distort at 0 K, unless zero-point motion prevents it. Heat can make such a structure stable, which harmonic phonons can't show."]}, "run_times": {"this_property": ["Our DFT code, r²SCAN+rVV10 single point, 83 runs: from 13 s (10 atoms, 240 k-points) to 73 s (20 atoms, 120 k-points) on 16 vCPUs (AMD EPYC), summing to 69 min.", "Our DFT code, r²SCAN DFPT permittivity and Born charges with their ground state (10 atoms, 80 k-points, 576-point k-mesh for the density and further k-points of its own for the field's response): 3.6 min on 16 vCPUs (AMD EPYC).", "phonopy, phonon spectrum and thermal properties from given force constants (10 atoms): 3 s on 4 vCPUs (AMD EPYC).", "phonopy, phonon density of states from given force constants (10 atoms): 2 s on 4 vCPUs (AMD EPYC).", "Together these used 19 vCPU-hours."]}}